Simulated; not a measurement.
{"formula": "HfW2O8", "space_group": "P-3m1", "property": "Seebeck coefficient against doping and temperature", "of": {"carriers": "electrons"}, "method": {"name": "Boltzmann equation at a constant relaxation time, on HSE06's bands with spin–orbit coupling, as our own script fitted them to its levels and r²SCAN's", "program": "The DFT code and BoltzTraP2 26.3.1", "known_error": "In our only tests with gaps over 1 eV in r²SCAN, on three oxides and TiCoSb, whose gaps reach 2.2 eV, it fell short of all 14 measured coefficients, typically by a third."}, "notes": ["BoltzTraP2 interpolated the bands from 72 k-points that symmetry leaves distinct, and misses further points near the edges by about 2 meV.", "Each mass is that of one parabolic band with as many electrons and the same conductivity or Seebeck coefficient.", "While one sign of carrier conducts, the coefficient depends on how the relaxation time changes with energy, and not on its length. The second set of values has scattering in proportion to the density of states, which in doped crystals missed measurements by more, nearly always falling short, and sometimes had the wrong sign.", "The highest power factor is sought among the dopings of 10¹⁷ to 10²¹ per cm³ that give the coefficient the carriers' own sign, and leave the Fermi level within 0.5 eV of the gap.", "Doping only moves the Fermi level in the static crystal's bands, which is crude at 10²¹ per cm³. Phonon drag and polarons are left out, and whether the crystal can be so doped or so heated isn't calculated.", "The remaining notes are on the crystal's structure and ground state.", "In a wide-gap oxide of Ti, V, Nb, Ta, Mo or W, the gap in r²SCAN+rVV10 is typically 0 to 15% below the measured edge of absorption, by our tests.", "With spin–orbit coupling a gap in r²SCAN+rVV10 is usually too narrow, so it needn't be nearer the real one than the gap without."], "caution": "Some of these results are doubtful; see the notes after them.", "structure": {"cell": {"a": 5.896, "c": 5.618}, "sites": [["Hf", "1a", 0, 0, 0], ["W", "2d", "1/3", "2/3", 0.3063], ["O", "2d", "1/3", "2/3", 0.6127], ["O", "6i", 0.1665, 0.8335, 0.2066]], "relaxed_in": "r²SCAN+rVV10", "starting_structure": "a calculated one from the Open Quantum Materials Database"}, "values": {"net_doping_per_cm3": [1e+18, 1e+19, 1e+20, 1e+21], "seebeck_coefficient_microvolt_per_K": {"300 K": [-504, -308, -137, -47], "600 K": [-611, -414, -227, -91], "900 K": [-678, -480, -288, -128]}, "seebeck_coefficient_with_scattering_by_density_of_states_microvolt_per_K": {"300 K": [-440, -247, -84, -15], "600 K": [-537, -340, -155, -34], "900 K": [-596, -399, -207, -57]}, "seebeck_coefficient_by_axis_microvolt_per_K": {"a": {"300 K": [-505, -310, -139, -48], "600 K": [-614, -417, -230, -92], "900 K": [-681, -483, -291, -130]}, "c": {"300 K": [-486, -290, -110, -16], "600 K": [-561, -363, -171, -33], "900 K": [-611, -413, -218, -62]}}, "conductivity_over_relaxation_time_1e18_per_ohm_m_s": {"300 K": [0.033, 0.32, 3.1, 24], "600 K": [0.029, 0.29, 2.8, 23], "900 K": [0.026, 0.26, 2.5, 21]}, "conductivity_over_relaxation_time_by_axis_1e18_per_ohm_m_s": {"a": {"300 K": [0.045, 0.45, 4.3, 35], "600 K": [0.041, 0.41, 4.0, 33], "900 K": [0.037, 0.37, 3.6, 31]}, "c": {"300 K": [0.0071, 0.07, 0.6, 1.6], "600 K": [0.0049, 0.048, 0.42, 1.5], "900 K": [0.0033, 0.032, 0.29, 1.4]}}, "fermi_level_above_the_conduction_band_bottom_eV": {"300 K": [-0.08, -0.02, 0.06, 0.25], "600 K": [-0.23, -0.11, 0.02, 0.24], "900 K": [-0.41, -0.23, -0.04, 0.21]}, "conductivity_mass_in_electron_masses": {"300 K": [0.87, 0.87, 0.92, 1.2], "600 K": [0.97, 0.98, 1.0, 1.2], "900 K": [1.1, 1.1, 1.1, 1.3]}, "seebeck_mass_in_electron_masses": {"300 K": [1.1, 1.1, 1.2, 1.6], "600 K": [1.2, 1.2, 1.3, 1.6], "900 K": [1.4, 1.4, 1.4, 1.6]}, "highest_power_factor_over_relaxation_time_1e10_W_per_m_K2_s": {"300 K": 5.9, "600 K": 19, "900 K": 35}, "doping_at_that_power_factor_per_cm3": {"300 K": 2e+20, "600 K": 6e+20, "900 K": 9e+20}, "seebeck_coefficient_at_that_power_factor_microvolt_per_K": {"300 K": -106, "600 K": -113, "900 K": -132}, "gap_of_these_bands_eV": 5.17}, "ground_state": {"method": "r²SCAN+rVV10", "program": "dft", "energy_above_hull_meV_per_atom": 77, "magnetic_order": "none"}, "notes_on_the_results": {"notes": ["The bands are r²SCAN's, corrected by a fit to HSE06's own levels at 38 k-points. Near the edges the fit misses a point that is left out of it by about 3 meV, on average.", "The bands have a gap of 5.17 eV, against a gap of 4.10 eV in r²SCAN with spin–orbit coupling.", "Within 0.3 eV of their bottom, the conduction bands have minima at Γ (one valley) and at Γ (one valley, 0.21 eV higher).", "The values without an axis are for grains of all orientations side by side. It can conduct under 5% as well along c as it does at best, so the coefficient there is of little use."]}, "run_times": {"this_property": ["r²SCAN single point, 2 runs (11 atoms): 6 s (4×4×4 k-mesh) and 10 s (336 k-points) on 4 vCPUs (AMD EPYC).", "r²SCAN single point with band energies, 3 runs (11 atoms, 4×4×4 k-mesh): from 5 s (bands at 27 k-points) to 9 s (bands at 24 k-points) on 4 vCPUs (AMD EPYC), summing to 22 s.", "r²SCAN+SOC single point with band energies, 3 runs (11 atoms, 4×4×4 k-mesh): from 12 s (bands at 44 k-points) to 13 s (bands at 22 k-points) on 16 vCPUs (Intel Xeon), summing to 38 s.", "r²SCAN+SOC single point with band energies (11 atoms, 4×4×4 k-mesh, bands at 7 k-points): 15 s on 4 vCPUs (Intel Xeon).", "Gaussian-process model of a hybrid's correction to the bands, 3 runs: 1 to 2 s each on 4 vCPUs (AMD EPYC), summing to 4 s.", "HSE06+SOC single point with band energies, 2 runs (11 atoms, 3×3×3 k-mesh, light settings): 2.2 min (bands at 13 k-points) and 2.4 min (bands at 18 k-points) on 16 vCPUs (Intel Xeon).", "BoltzTraP2, band interpolation and Boltzmann transport (11 atoms, 10 bands, 72 irreducible k-points): 6 s on 4 vCPUs (AMD EPYC).", "BoltzTraP2, band interpolation and search for valleys (11 atoms, 10 bands, 72 irreducible k-points): 3 s on 4 vCPUs (AMD EPYC).", "Together these used 88 vCPU-minutes."]}}